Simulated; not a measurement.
{"formula": "Y3Co3Ga8", "space_group": "Immm", "property": "magnetic ground state among collinear orders", "method": {"name": "r²SCAN", "program": "dft", "known_error": "On metals of V to Ni other than oxides and halides in our tests, it told rightly whether a magnet has a net moment or is an antiferromagnet in 82 of 96, made strong magnets' net moments 14% too large on average, and gave moments to 13 of 22 that have no magnetic order. Its competing phases and elements may have used any of our builds. Put on one zero, their energies agreed within 0.13 meV per atom in nine of ten, but about one magnetic run in fifty ended in another state."}, "notes": ["The moments are spins alone, and a site's is that within a sphere whose radius is about 0.4 of its atom's shortest bond.", "A label such as Co1 counts that element's sites, in the structure's order.", "r²SCAN puts the magnetic metals Cr, Fe and Co too low in energy beside many of their compounds, so one that has been made can seem unstable, most of all where that element is among its competing phases.", "Plain r²SCAN's moments in the antiferromagnetic metals that we tested were about right where the measured ones are large, but 1 to 2 μB too high where those are about 2 μB or less. Plain r²SCAN also gives moments, small or large, to many metals that have no magnetic order."], "caution": "Some of these results are doubtful; see the notes after them.", "structure": {"cell": {"a": 4.14, "b": 9.404, "c": 12.249}, "sites": [["Y", "2a", 0, 0, 0], ["Y", "4i", 0, 0, 0.3095], ["Co", "2d", 0.5, 0, 0.5], ["Co", "4h", 0, 0.1855, 0.5], ["Ga", "8l", 0, 0.2876, 0.1258], ["Ga", "8l", 0, 0.3629, 0.3453]], "relaxed_in": "r²SCAN", "starting_structure": "a calculated one from the Alexandria database"}, "values": {"magnetic_order": "antiferromagnetic", "kind_of_order_is_decided_in_this_method": true, "net_moment_μB_per_formula_unit": 0.0, "site_moments_μB": {"Co1": [1.74, -1.74], "Co2": [1.52, -1.52]}, "list_of_orders": [{"order": "the ground state's order (spins opposed in none of the Co1–Co2 pairs at 2.71 Å, none of the Co2–Co2 pairs at 5.91 Å and all at 6.58 Å)", "energy_meV_per_magnetic_atom": -32}, {"order": "spins opposed in none of the Co1–Co2 pairs at 2.71 Å, all of the Co2–Co2 pairs at 5.91 Å and half at 6.58 Å", "energy_meV_per_magnetic_atom": -7.2}, {"order": "parallel spins", "energy_meV_per_magnetic_atom": 0}, {"order": "spins opposed in all of the Co1–Co2 pairs at 2.71 Å, none of the Co2–Co2 pairs at 5.91 Å and none at 6.58 Å", "energy_meV_per_magnetic_atom": 80}]}, "ground_state": {"method": "r²SCAN", "program": "dft", "energy_above_hull_meV_per_atom": 44}, "notes_on_the_results": {"notes": ["By their coarse meshes of k-points, the list's energies can be several meV off.", "Spins are parallel out to 6.45 Å, and opposed in all of the Co2–Co2 pairs at 6.58 Å and in all of the Co1–Co2 pairs at 6.80 Å. The spins form alternating (001) layers, 6.1 Å apart.", "This is the lowest state found from 19 collinear starts. The list's distances and energies, per Co, are from rougher runs with fewer k-points, on one structure close to the final one. With the two compared states relaxed and with the full k-points, this state lies 28 meV per Co below parallel spins. The list leaves out further states, from +39 up."]}}